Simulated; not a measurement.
{"formula": "Ca6N3Se", "space_group": "P2_1/m", "property": "relaxed structure and formation energy", "method": {"name": "r²SCAN", "program": "dft", "known_error": "On compounds other than oxides and halides in our tests, it missed measured formation enthalpies by 0.06 eV per atom and volumes by 1.6% on average. Its competing phases and elements may have used any of our builds. Put on one zero, their energies agreed within 0.13 meV per atom in nine of ten, but about one magnetic run in fifty ended in another state."}, "notes": ["A label such as Ca1 counts that element's sites, in the structure's order.", "The formation energy is relative to fcc Ca, N₂ molecules and trigonal Se.", "Our list of phases has no other structure of this formula, so none was compared.", "r²SCAN can choose the wrong magnetic order, or give one to a crystal that really has none."], "structure": {"cell": {"a": 9.907, "b": 3.671, "c": 11.342, "beta": 102.24}, "sites": [["Ca", "2e", 0.0086, 0.25, 0.1163], ["Ca", "2e", 0.1845, 0.25, 0.7557], ["Ca", "2e", 0.2982, 0.25, 0.3074], ["Ca", "2e", 0.423, 0.25, 0.5862], ["Ca", "2e", 0.6875, 0.25, 0.9753], ["Ca", "2e", 0.9, 0.25, 0.5548], ["N", "2e", 0.1528, 0.25, 0.9555], ["N", "2e", 0.6526, 0.25, 0.555], ["N", "2e", 0.9645, 0.25, 0.3455], ["Se", "2e", 0.5444, 0.25, 0.1925]], "relaxed_in": "r²SCAN", "before_relaxation": {"source": "a calculated one from the Alexandria database", "space_group": "P2_1/m", "cell": {"a": 10.016, "b": 3.686, "c": 11.425, "beta": 102.34}, "sites": [["Ca", "2e", 0.0087, 0.25, 0.1165], ["Ca", "2e", 0.1835, 0.25, 0.7548], ["Ca", "2e", 0.3012, 0.25, 0.3067], ["Ca", "2e", 0.4222, 0.25, 0.5856], ["Ca", "2e", 0.6886, 0.25, 0.9765], ["Ca", "2e", 0.8994, 0.25, 0.5551], ["N", "2e", 0.1519, 0.25, 0.9552], ["N", "2e", 0.6519, 0.25, 0.5565], ["N", "2e", 0.9632, 0.25, 0.3464], ["Se", "2e", 0.5446, 0.25, 0.1922]]}}, "values": {"formation_energy_eV_per_atom": -1.132, "energy_above_hull_meV_per_atom": 91, "cohesive_energy_eV_per_atom": 4.07, "band_gap_eV": 0.94, "gap_is_direct": false, "least_direct_gap_eV": 1.13, "density_g_per_cm3": 2.98, "volume_Å3_per_atom": 20.16, "magnetic_order": "antiferromagnetic", "kind_of_order_is_decided_in_this_method": true, "net_moment_μB_per_formula_unit": 0.0, "dimensions_of_bonding": 3, "is_polar": false, "nearest_neighbours_Å": {"Ca–N": 2.35, "Ca–Se": 3.0}, "neighbours": {"Ca1": "4 N (2 at 2.46, 1 at 2.54 and 1 at 2.73 Å) [CaN₄, with angles of 95, 97, 101 and 156°]", "Ca2": "3 N (1 at 2.35 and 2 at 2.48 Å), 2 Se at 3.20 Å and 3 Ca (2 at 3.21 and 1 at 3.23 Å)", "Ca3": "2 N at 2.39 Å (100° apart) and 1 Se at 3.00 Å [CaN₂Se, with angles of 100 and 102°]", "Ca4": "3 N (1 at 2.38 and 2 at 2.45 Å) and 2 Se at 3.07 Å [CaN₃Se₂ square pyramid]", "Ca5": "2 N at 2.44 Å (97° apart), 3 Se (1 at 3.09 and 2 at 3.23 Å) and 1 Ca at 3.24 Å", "Ca6": "4 N (2 at 2.41, 1 at 2.45 and 1 at 2.59 Å) [CaN₄ tetrahedron, angles 99 to 117°]", "N1": "6 Ca at 2.35 to 2.54 Å", "N2": "6 Ca (1 at 2.38, 2 at 2.39 and 3 at 2.45 Å)", "N3": "6 Ca at 2.41 to 2.73 Å", "Se": "8 Ca at 3.00 to 3.23 Å"}, "shortest_distances_of_other_pairs_Å": {"Ca–Ca": 3.14}, "lowest_mixture_of_other_formulas": [{"formula": "Ca6N2Se3", "space_group": "R-3c", "share_of_atoms": 0.367, "formation_energy_eV_per_atom": -1.735, "structure_is_by_analogy": true}, {"formula": "Ca3N2", "space_group": "Ia-3", "share_of_atoms": 0.333, "formation_energy_eV_per_atom": -0.953, "structure_is_from": "the Materials Project"}, {"formula": "Ca2N", "space_group": "R-3m", "share_of_atoms": 0.3, "formation_energy_eV_per_atom": -0.897, "structure_is_from": "the Materials Project"}], "energy_above_that_mixture_meV_per_atom": 91}, "notes_on_the_results": {"notes": ["DFT reaches this structure both by itself and after a learned potential has taken the relaxation's first steps. No distortion of lower symmetry was looked for, except any that an order of spins or orbitals brings, so the crystal may be unstable against one.", "The hull is built from a list of measured and predicted phases of these elements, in the same method. Most of those were relaxed by a learned potential and then loosely by DFT, which in a few left the potential's cell as it was. Unlike the crystal, the competing phases and elements weren't searched for opposed orders of spins that no one atom holds, which could lower some of them.", "Through its 2 to 4 N and 0 to 3 Se, each Ca shares edges with 3 to 9 Ca, and corners with 10 to 14 Ca (Ca–N/Se–Ca 73 to 179°).", "Each spin is spread over several atoms or lies between them. The spin density's absolute value adds up to 0.96 μB per formula unit, and the moments within atomic spheres, without their signs, to 0.21. The state that counts as parallel spins has a net moment of 1.00 μB per formula unit.", "The band gap is indirect, from a point near k = (0.02, 0.22, −0.47) to Γ. The least direct gap lies at the zone-boundary point k = (0, 0, 0.5). Here k is in the reciprocal axes of the conventional cell."]}, "run_times": {"relaxation_and_ground_state": ["The learned potential PET-MAD, first guess at the structure, which DFT may not use (20 atoms): 15 s on 4 vCPUs (AMD EPYC).", "r²SCAN single point, 3 runs (20 atoms): from 28 s (24 k-points, spin-polarised) to 41 s (36 k-points, light settings) on 4 vCPUs (Intel Xeon), summing to 98 s.", "r²SCAN single point, 14 runs: from 10 s (20 atoms, 36 k-points, spin-polarised, light settings) to 34 s (20 atoms, 100 k-points, spin-polarised) on 16 vCPUs (Intel Xeon), summing to 4.5 min.", "r²SCAN relaxation, 4 runs (20 atoms): from 14 s (48 k-points, 6 steps) to 2.2 min (100 k-points, spin-polarised, 7 steps) on 16 vCPUs (Intel Xeon), summing to 3.1 min.", "r²SCAN single point, 33 runs (spin-polarised): from 23 s (20 atoms, 16 k-points, light settings) to 5.1 min (20 atoms, 100 k-points) on 4 vCPUs (Intel Xeon), summing to 47 min.", "r²SCAN single point with band energies (20 atoms, 100 k-points, bands at 117 k-points, spin-polarised): 1.7 min on 16 vCPUs (Intel Xeon).", "r²SCAN single point with band energies (20 atoms, 100 k-points, bands at 50 k-points, spin-polarised): 4.9 min on 4 vCPUs (Intel Xeon).", "Together these used 6.1 vCPU-hours."]}}